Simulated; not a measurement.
{"formula": "CeCl3F", "space_group": "C2/m", "property": "Bader charges", "method": {"name": "r²SCAN+rVV10, with Bader's analysis of the density", "program": "our DFT code", "known_error": "In our tests on over 100 crystals, our DFT code's and VASP's mean charges of an element differed by 0.01 e in the median, and by about 0.3 e at most, in perchlorates, where our DFT code's match a calculation with all the electrons."}, "notes": ["A Bader charge is not an oxidation state: in a salt it's usually smaller, and in an alloy it also counts how the atoms share the space.", "Our own script averages the atoms' charges, and gives any maximum of the density on a bond between two like atoms of a non-metal or metalloid to those atoms."], "caution": "The crystal's structure or ground state is in some doubt; see the notes after the results.", "values": {"mean_charges_e": {"Ce": 2.33, "Cl": -0.54, "F": -0.7}, "mean_basin_volumes_Å3": {"Ce": 16.5, "Cl": 27.6, "F": 15.5}}, "structure": {"cell": {"a": 10.413, "b": 8.339, "c": 7.612, "beta": 135.97}, "sites": [["Ce", "4i", 0.1234, 0, 0.393], ["Cl", "4i", 0.2079, 0, 0.138], ["Cl", "8j", 0.0448, 0.3106, 0.2748], ["F", "4i", 0.158, 0, 0.7112]], "relaxed_in": "r²SCAN+rVV10", "starting_structure": "a calculated one from the Alexandria database"}, "ground_state": {"method": "r²SCAN+rVV10", "program": "our DFT code", "energy_above_hull_meV_per_atom": 35, "magnetic_order": "none"}, "notes_on_the_results": {"notes": ["The remaining notes are on the crystal's structure and ground state.", "The crystal's relaxation moved far from the starting structure.", "The crystal's strongest bonds, judged by their lengths, formed layers before its relaxation, and now form a three-dimensional network.", "At its size, the gap in r²SCAN+rVV10 is typically 20 to 40% too narrow, by our tests, and can be under half the real one."]}, "run_times": {"this_property": ["Our DFT code, r²SCAN+rVV10 single point with Bader charges (10 atoms, 180 k-points): 21 s on 16 vCPUs (Intel Xeon)."]}}